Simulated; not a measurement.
{"property": "capture of carriers at a defect's level", "host": "orthorhombic Si₂N₂O", "formula": "Si2N2O", "space_group": "Cmc2_1", "defect": "N on a site of O", "symbol": "N_O", "level": "(+1/0)", "series": ["Capture at the levels of N_O in orthorhombic Si₂N₂O", "Capture at the (+1/0) level of N_O in orthorhombic Si₂N₂O, alone and with a neighbouring defect", "Capture at the (+1/0) level of defects on a site of O in orthorhombic Si₂N₂O", "Capture at the (+1/0) level of N on an anion's site, in several hosts"], "method": "Every value is calculated by DFT, and not measured, in our plane-wave PAW DFT code. Each is under its method's name: the screened hybrid HSE06; DD-r²SCAN, which is r²SCAN with a share of 1/ε∞ = 0.311 of unscreened exact exchange; the middle-range hybrid HISS; or plain r²SCAN, whose gap is too narrow. The cell has 160 sites, on r²SCAN's lattice, with one mean-value k-point and smooth cutoffs centred on 510 eV (HSE06 and HISS) and 540 eV (DD-r²SCAN and r²SCAN). Each charge's start came from a search of many sites, shapes and spins in r²SCAN and HSE06, on an earlier build. HSE06 relaxed those starts. To find two states that a downhill path joins, one charge's structure is then given the other charge and relaxed. Each method relaxed both states at those spins, and followed each along the line through the minima, with closed shells kept unpolarised. Lower electronic states were searched for at both minima's structures, and not at the other points. The points take a looser SCF tolerance than the default, which moved a test's energy by under 0.2 meV. Where the carrier leaves its orbital on the defect, the difference of the two curves is extended as a straight line. Levels have Kumagai and Oba's correction (Phys. Rev. B 89, 195205), and count from that method's own band edges. The ions beyond the cell are added, as a second vibration that a point charge displaces, to the relaxation energies, Huang–Rhys factors, light, barriers and cross-sections. Cross-sections follow Alkauskas, Yan and Van de Walle (Phys. Rev. B 90, 075202), on each method's anharmonic curves. All take HSE06's electron–phonon coupling with the bands within 26 meV of the edge, uncorrected for the cell's charge, and a point charge's Sommerfeld factor at HSE06's harmonic mean mass. That analysis is by our own code. There is no spin–orbit coupling, dispersion term, vibrational entropy or narrowing of the gap by vibrations.", "lab_check": {"result": "This kind missed most of the marks that were set before it was compared with measurements. Only its levels passed. The figures are HSE06's, mostly for Si, Ge and GaN, and no gate oxide or silicon nitride was checked.", "levels": "Passed in HSE06 and DD-r²SCAN, and missed in the other two. 55 of 57 were found, and missed by 0.13 eV on average (10% of the gap), and by up to 0.67. DD-r²SCAN's missed by 0.13, HISS's by 0.18 and r²SCAN's by 0.28. Differences within a host missed by 0.14 eV, which is 90% of their mean size, though those over 0.2 eV had the right sign in 93% of pairs. The only three in oxides (Ga₂O₃ and ZnO) were all about 0.4 eV too shallow (34 to 71% of their depth). HSE06's gaps of GaN and AlN are 8% too narrow, and the other hybrids' 5 to 16% too wide. Oxides' gaps may be further off.", "relaxation_energies": "Missed. 20 were too large by 0.17 eV on average (53% of the measured mean), as an offset and not a factor, and the other hybrids' were larger still. In GaN about 0.07 eV of that comes from how the measured ones are defined. Changes within a host were good to 28%, and those over 0.1 eV had the right sign in 96% of pairs. Ten phonon energies were 37% too low, largely as they leave out the ions beyond the cell.", "light": "Missed. All 16 energies were too low, by 0.45 eV on average (17%; DD-r²SCAN's missed by 12% and HISS's by 11%) and by up to 1.3 in ZnO, though changes over 0.2 eV within a host all had the right sign. Ten widths in GaN were within 11% on average, but their order was unreliable.", "cross_sections": "Missed badly. 30 of 44 got a value. The 16 that release under three times their relaxation energy were off by a median factor of 10, and by up to 10⁵. The other 14 were off by a median factor of about 6,000, and by up to 10¹⁰ or more, nearly all too low, as were all 7 at attractive centres.", "barriers": "Missed. The cross-sections' own had a value for only 11, which missed by 0.02 eV on average, or as much as their size. Of the 16 classical barriers on the curves, 8 were under 0.1 eV, and the rest were 0.12 to 2.3 eV. So a high barrier or a small cross-section here doesn't show that the real capture is slow."}, "known_error": "A random sample, of 69 levels of 25 defects, was repeated in HSE06 in a cell about twice as large, at one k-point. In gaps over 2 eV the levels moved by 0.3% of the gap on average, the relaxation energies by 1.5% of their mean and the barriers by 5% of theirs. In narrower gaps those were 1.3%, 7% and 27%, the last mostly in a few cases. Cross-sections typically moved under twofold, but at worst by over 10⁵ (in Ge). By the later, fuller set of those repeats, about one in nine distances between the minima, and one in seven Huang–Rhys factors, moved by 10% or more. Searching 26 crossings in all coordinates changed their barriers by about 20% of their mean, and lowered 5 by over 0.1 eV. In a small cell, VASP's HSE06 repeated 172 sums of the two relaxation energies to 0.3% of their mean in the wider gaps, and to 0.5% in the narrower. In one more it ended in another electronic state, and was 55% higher. A barrier that rests on an extended curve is rough. Searching 61 defects again, with three times the random moves, found a lower state at 7 of their 183 stable charges (4%).", "definitions": "Q is the mass-weighted distance along the straight line from the higher charge's minimum (x = 0) to the lower's (x = 1). A charge's relaxation energy is its energy at the other's structure above its own minimum. Its phonon energy is from the cell's curvature along Q about that minimum, and its Huang–Rhys factor counts the phonons in its relaxation. A barrier on the curves is the least classical energy at which the two states meet, with the carrier at its band's edge. Tunnelling or a crossing off the line can make a real activation energy far lower, and a repulsive centre's field adds to it. Marcus's is (released − λ)²/4λ, for the mean relaxation energy λ, where the two are within twofold. A capture is inverted if it releases more than the final charge's relaxation energy. Light's energies are vertical ones, between the level and that band's edge. They're given where they lie in the gap and both charges keep the carrier on the defect, and don't show that it glows. A width is at half height, for a Gaussian. It takes one vibration along the line for all those in the cell, and so is narrower than they would give wherever soft and stiff ones both take part. A cross-section is for direct capture by many phonons alone, into one final structure, and is the coefficient over √(3kT/m), with the density-of-states mass. It leaves out capture through excited or hydrogen-like states, other vibrations, Auger capture and light, so a real one can be far larger. The carrier is taken to be in its band, though many oxides trap holes by themselves. A host's atom between the sites, with an empty site beside it, has sometimes just swung aside by about 1 Å, with its bonds whole. A small v is a vacancy.", "notes_with_values_in_HSE06_unless_they_name_another_method": ["Some of these results are doubtful; see the notes after them."], "band_gap_eV": {"HSE06": 6.6, "DD-r²SCAN": 8.05, "HISS": 7.43, "r²SCAN": 5.63}, "level_above_valence_band_eV": {"HSE06": 0.33, "DD-r²SCAN": 1.14, "HISS": 0.72, "r²SCAN": -0.11}, "distance_between_the_minima_u½Å": {"HSE06": 1.68, "DD-r²SCAN": 1.69, "HISS": 1.68, "r²SCAN": 1.54}, "longest_move_of_an_atom_Å": {"HSE06": 0.3, "DD-r²SCAN": 0.27, "HISS": 0.26, "r²SCAN": 0.31}, "part_of_each_relaxation_energy_from_ions_beyond_the_cell_eV": 0.24, "states": [{"charge": 1, "net_spin_μB": 2, "structure_in_HSE06": "One N lies on a 2-fold site of O, with 2 Si at 1.78 Å.", "relaxation_is_a_rough_one_from_an_extended_curve_in": "HSE06", "relaxation_energy_eV": {"HSE06": 0.86, "DD-r²SCAN": 1.05, "HISS": 1.08}, "phonon_energy_meV": {"HSE06": 44, "DD-r²SCAN": 50, "HISS": 51}, "Huang_Rhys_factor": {"HSE06": 16.0, "DD-r²SCAN": 18.0, "HISS": 18.0}}, {"charge": 0, "net_spin_μB": 1, "structure_in_HSE06": "One N lies on a 2-fold site of O, with 2 Si at 1.70 Å.", "relaxation_energy_eV": {"HSE06": 0.99, "DD-r²SCAN": 1.2, "HISS": 1.24, "r²SCAN": 0.66}, "phonon_energy_meV": {"HSE06": 48, "DD-r²SCAN": 55, "HISS": 56}, "Huang_Rhys_factor": {"HSE06": 17.0, "DD-r²SCAN": 19.0, "HISS": 20.0}}], "electron_capture": {"reaction": "N_O(+1) + e⁻ → N_O(0)", "centre": "attractive", "energy_released_eV": {"HSE06": 6.26, "DD-r²SCAN": 6.9, "HISS": 6.71, "r²SCAN": 5.74}, "barrier_rests_on_an_extended_curve_in": "HSE06, DD-r²SCAN and HISS", "barrier_on_the_curves_eV": {"HSE06": "over 2.5", "DD-r²SCAN": "over 2.5", "HISS": "over 2.5"}, "Marcus's_barrier_eV": {"HSE06": "over 2.5", "DD-r²SCAN": "over 2.5", "HISS": "over 2.5"}, "emitted_light_eV": {"HSE06": 5.28, "DD-r²SCAN": 5.7, "HISS": 5.47, "r²SCAN": 5.08}, "absorbed_light_that_frees_the_carrier_eV": {"DD-r²SCAN": 7.95}, "no_cross_section": "No usable electron–phonon coupling was obtained."}, "hole_capture": {"reaction": "N_O(0) + h⁺ → N_O(+1)", "centre": "neutral", "energy_released_eV": {"HSE06": 0.33, "DD-r²SCAN": 1.14, "HISS": 0.72, "r²SCAN": -0.11}, "barrier_rests_on_an_extended_curve_in": "DD-r²SCAN", "barrier_on_the_curves_eV": {"HSE06": 0.09, "DD-r²SCAN": 0.0, "HISS": 0.04}, "Marcus's_barrier_eV": {"HSE06": 0.09, "DD-r²SCAN": 0.0, "HISS": 0.04}, "emitted_light_eV": {"DD-r²SCAN": 0.1}, "absorbed_light_that_frees_the_carrier_eV": {"HSE06": 1.32, "DD-r²SCAN": 2.34, "HISS": 1.96, "r²SCAN": 0.55}, "no_cross_section": "No usable electron–phonon coupling was obtained."}, "agreement_between_methods": {"the_level_lies": {"in the gap's lower half": "HSE06, DD-r²SCAN and HISS", "outside the gap": "r²SCAN"}, "the_lower_barrier_on_the_curves_is": {"the hole's": "HSE06, DD-r²SCAN and HISS"}, "the_electron's_capture_is": {"inverted": "HSE06, DD-r²SCAN and HISS"}, "the_hole's_capture_is": {"not inverted": "HSE06 and HISS", "inverted": "DD-r²SCAN"}, "range_of_λ_among_the_hybrids_as_percent_of_its_mean": 22}, "atoms_in_HSE06": {"orbital_that_takes_the_carrier": "By Löwdin's projections at x = 0.5 and one k-point, which can make like atoms differ, it has 68% on N1 (mostly p), 8% on N2 (mostly p) and 8% on N3 (mostly p), and 1% on the half of the atoms that is furthest from the defect.", "bonds_and_near_distances_that_change_most_Å_from_+1_to_0": ["Si1–N1 1.775 → 1.695", "Si2–N1 1.775 → 1.695", "Si2–N3 1.695 → 1.733", "Si1–N2 1.696 → 1.732", "Si1–N7 1.688 → 1.721", "N6–Si2 1.688 → 1.721"], "columns": "atom | place at x = 0, in Å from the defect's middle | move to x = 1, in Å | moments at x = 0 and 1, in μB | Bader charges likewise", "nearest_atoms": ["N1 | 0.00 0.00 0.00 | 0.00 -0.28 -0.11 | 1.37 0.71 | -1.14 -1.69", "Si1 | 1.75 0.24 -0.16 | -0.13 -0.04 0.00 | 0.07 0.05 | 3.20 3.20", "Si2 | -1.75 0.24 -0.16 | 0.13 -0.04 0.00 | 0.07 0.05 | 3.20 3.20", "N2 | 1.99 1.73 0.62 | -0.02 -0.01 -0.01 | 0.07 0.00 | -2.35 -2.40", "N3 | -1.99 1.73 0.62 | 0.03 -0.01 -0.01 | 0.07 0.00 | -2.35 -2.40", "N4 | 2.00 0.37 -1.83 | -0.01 0.01 0.00 | 0.07 0.05 | -2.34 -2.37", "N5 | -2.00 0.37 -1.83 | 0.00 0.01 0.00 | 0.07 0.05 | -2.34 -2.37", "N6 | -2.51 -1.04 0.62 | -0.04 0.02 0.00 | 0.04 0.02 | -2.36 -2.38", "N7 | 2.51 -1.04 0.62 | 0.04 0.02 0.00 | 0.04 0.02 | -2.36 -2.38"]}, "curves_in_HSE06": {"columns": "x | Q in u½Å | the cell's energy in eV above its own minimum, of N_O(+1) | of N_O(0). Brackets mark a point that the curve leaves out, as one charge's electrons are changing their state there or before it, and a dash one that wasn't obtained.", "points": ["-1.91 | -3.21 | 2.595 | (5.854)", "-1.41 | -2.36 | 1.401 | (3.993)", "-0.93 | -1.57 | 0.607 | (2.550)", "-0.47 | -0.78 | 0.148 | (1.469)", "0.00 | 0.00 | 0.000 | (0.744)", "0.25 | 0.42 | 0.041 | 0.443", "0.50 | 0.84 | 0.160 | 0.197", "0.75 | 1.26 | 0.349 | 0.049", "1.00 | 1.68 | (0.554) | 0.000", "1.42 | 2.39 | (0.739) | 0.136", "1.89 | 3.18 | – | 0.592", "2.38 | 4.00 | – | 1.394", "2.90 | 4.87 | – | 2.602"]}, "host_crystal": {"primitive_cell_Å": ["0.0000 0.0000 4.8559", "4.4423 2.7505 0.0000", "-4.4423 2.7505 0.0000"], "supercell_matrix": [[-2, 2, 1], [-2, -2, -1], [0, -2, 1]], "nearest_image_Å": 13.5, "means_over_directions_in_r²SCAN": {"optical_permittivity": 3.21, "static_permittivity": 5.98, "mean_longitudinal_optical_phonon_meV": 130}, "masses_of_one_band_and_valley_in_HSE06": {"electron": {"density_of_states": 0.46, "harmonic_mean": 0.46}, "hole": {"density_of_states": 2.3, "harmonic_mean": 2.3}}}, "notes_on_the_results": {"notes_with_values_in_HSE06_unless_they_name_another_method": ["This N_O(0) lies 0.06 eV above the lowest that was found at that charge. The level between the two charges' lowest states is at 0.28 eV from the valence band's edge.", "In HSE06, DD-r²SCAN and HISS the carrier changes its orbital on the defect between the minima. The curves keep to one orbital, so barriers beyond that change are less sure.", "In r²SCAN the level lies outside the gap, so one of the two charges would give up its carrier to a band.", "In r²SCAN the two states didn't keep one localised orbital and their own minima along the line, so there are no curves."]}, "run_times": ["HSE06 relaxation and search for lower electronic states in our DFT code, 3 runs (160 atoms): 18 to 24 s each on one H100.", "HSE06 in our DFT code: both charges' relaxations, the points of both curves, and the searches for lower electronic states (160 atoms): 211 s on one H100.", "HSE06 relaxation of the perfect supercell, and band edges in the primitive cell, in our DFT code (160 atoms): 15 s on one H200.", "HSE06 electron–phonon couplings with the band edges in our DFT code (160 atoms): 152 s on one H100.", "DD-r²SCAN in our DFT code: both charges' relaxations, the points of both curves, and the searches for lower electronic states (160 atoms): 270 s on one H100.", "DD-r²SCAN relaxation of the perfect supercell, and band edges in the primitive cell, in our DFT code (160 atoms): 26 s on one H200.", "HISS in our DFT code: both charges' relaxations, the points of both curves, and the searches for lower electronic states (160 atoms): 233 s on one H100.", "HISS relaxation of the perfect supercell, and band edges in the primitive cell, in our DFT code (160 atoms): 36 s on one H200.", "r²SCAN in our DFT code: both charges' relaxations, the points of both curves, and the searches for lower electronic states (160 atoms): 943 s on 32 vCPUs (AMD EPYC 9755).", "r²SCAN relaxation of the perfect supercell, and band edges in the primitive cell, in our DFT code (160 atoms): 18 s on 32 vCPUs (AMD EPYC)."]}